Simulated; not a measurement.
{"formula": "AcPd2Al3", "space_group": "P6/mmm", "property": "orbital make-up of the electronic states", "method": {"name": "r²SCAN, with Löwdin's projections of the states", "program": "our DFT code", "known_error": "In our tests on 61 crystals, our DFT code and VASP agreed within 0.05 eV on a centre and 1 point on a share nine times in ten, but another choice of orbitals often changes a share by 10 to 60% of itself, and typically moves a centre by 0.1 eV, or by 0.3 for an early metal's d and 0.7 for a metal's p."}, "notes": ["Our DFT code projects the states on free atoms' orbitals, made orthogonal by Löwdin's method, and our own script averages over energy, so counts and shares are approximate.", "A shell's centre is the mean energy of the middle 80% of its filled states, over all its element's atoms, and its marks are the means around their 10% and 90% points. Its count includes its share of the bonds, so a formally empty shell has one too.", "Energies are from the Fermi level, and states are counted down to −12 eV, or −17 for Ac 6d and Al 3p. A shell may have gaps between its marks, so its centre is a mean and needn't be a level. Weight in a distant band can pull a mark far out, and the centre too.", "Densities of states are of both spins, and are converged to about 5%, except beside narrow peaks and in dips. Those at the Fermi level are averaged over about 0.1 eV, so beside a steep edge they take in its tail.", "The rest of the states lies in shells that aren't named, such as most elements' outer s, or in no orbital, as between the atoms. Most metals' empty p shells aren't projected on, so their neighbours' counts and shares take in part of that weight.", "The d shell of Ac is wide enough to take in part of the neighbours' states, so its weight in the filled states and at the Fermi level can be too high.", "The f shell of Ac is empty in the free atom, so its count is mixed in from other states, and its weight in the filled states and at the Fermi level depends much on the projection.", "The values leave out spin–orbit coupling."], "values": {"filled_shells": {"Ac 6d": {"electrons_per_atom": 2.3, "centre_eV": -2.44, "lower_mark_eV": -6.4, "upper_mark_eV": -0.3}, "Ac 5f": {"electrons_per_atom": 0.4, "centre_eV": -3.01, "lower_mark_eV": -6.2, "upper_mark_eV": -0.4}, "Pd 4d": {"electrons_per_atom": 9.3, "centre_eV": -3.42, "lower_mark_eV": -4.7, "upper_mark_eV": -1.9}, "Al 3p": {"electrons_per_atom": 2.2, "centre_eV": -3.08, "lower_mark_eV": -7.6, "upper_mark_eV": -0.4}}, "states_at_the_fermi_level_per_eV_per_atom": 0.42, "mean_states_per_eV_per_atom_in_ranges_from_the_fermi_level": {"−1.5 to 0 eV": 0.57, "−0.3 to 0 eV": 0.5, "0 to 0.3 eV": 0.39, "0 to 1.5 eV": 0.29}, "shares_at_the_fermi_level_percent": {"Al 3p": 47, "Ac 6d": 24, "Pd 4d": 15, "Ac 5f": 4, "the rest": 10}, "states_at_the_fermi_level_per_eV_per_atom_of_its_element": {"Ac 6d": 0.6, "Ac 5f": 0.1, "Pd 4d": 0.2, "Al 3p": 0.4}}, "structure": {"cell": {"a": 5.601, "c": 4.286}, "sites": [["Ac", "1a", 0, 0, 0], ["Pd", "2c", "1/3", "2/3", 0], ["Al", "3g", 0.5, 0, 0.5]], "relaxed_in": "r²SCAN", "starting_structure": "a calculated one from the Alexandria database"}, "ground_state": {"method": "r²SCAN", "program": "our DFT code", "energy_above_hull_meV_per_atom": 0, "magnetic_order": "none"}, "notes_on_the_results": {"notes": ["Within 1.5 eV of the Fermi level the density of states, per eV and atom and averaged over about 0.1 eV, is highest (0.73) at −0.50 eV. It stays above half of that from −1.78 to +0.28 eV, which reaches beyond those 1.5 eV. Within 1.5 eV of the Fermi level it is lowest (0.24) at +0.95 eV."]}, "run_times": {"this_property": ["Our DFT code, r²SCAN single point with density of states (6 atoms, 8×8×8 k-mesh, 2,940-point k-mesh for the density of states): 21 s on 4 vCPUs (Intel Xeon)."]}}